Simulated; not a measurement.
{"formula": "TiNb3In", "space_group": "C2/m", "property": "relaxed structure and formation energy", "method": {"name": "r²SCAN", "program": "dft", "known_error": "On alloys and other crystals with few anions or none in our tests, it missed measured formation enthalpies by 0.05 eV per atom and volumes by 1.5% on average. Its competing phases and elements may have used any of our builds. Put on one zero, their energies agreed within 0.13 meV per atom in nine of ten, but about one magnetic run in fifty ended in another state."}, "notes": ["A learned potential took the relaxation's first steps, and DFT finished it. No distortion of lower symmetry was looked for, except any that an order of spins or orbitals brings, so the crystal may be unstable against one.", "The hull is built from a list of measured and predicted phases of these elements, in the same method. Most of those were relaxed by a learned potential and then loosely by DFT, which in a few left the potential's cell as it was.", "In our tests the cohesive energies of 22 transition metals missed by 0.4 eV per atom on average, and a compound carries its elements' errors in proportion.", "The states at the Fermi level are averaged over about 0.1 eV.", "A label such as Nb1 counts that element's sites, in the structure's order.", "The formation energy is relative to ω-Ti (lower in r²SCAN than its usual form), bcc Nb and tetragonal In.", "Our list of phases has no other structure of this formula, so none was compared."], "structure": {"cell": {"a": 14.151, "b": 4.764, "c": 5.781, "beta": 108.43}, "sites": [["Ti", "4i", 0.2114, 0, 0.3147], ["Nb", "4i", 0.2107, 0, 0.8094], ["Nb", "4i", 0.395, 0, 0.1126], ["Nb", "4i", 0.3986, 0, 0.6161], ["In", "2a", 0, 0, 0], ["In", "2c", 0, 0, 0.5]], "relaxed_in": "r²SCAN", "before_relaxation": {"source": "a calculated one from the Alexandria database", "space_group": "C2/m", "cell": {"a": 14.303, "b": 4.747, "c": 5.811, "beta": 108.68}, "sites": [["Ti", "4i", 0.2113, 0, 0.3127], ["Nb", "4i", 0.2101, 0, 0.8062], ["Nb", "4i", 0.3946, 0, 0.1145], ["Nb", "4i", 0.3973, 0, 0.6162], ["In", "2a", 0, 0, 0], ["In", "2c", 0, 0, 0.5]]}}, "values": {"formation_energy_eV_per_atom": -0.031, "energy_above_hull_meV_per_atom": 85, "cohesive_energy_eV_per_atom": 5.31, "band_gap_eV": 0.0, "states_at_fermi_level_per_eV_per_atom": 0.81, "unenhanced_sommerfeld_coefficient_mJ_per_K2_per_mol_of_atoms": 1.9, "density_g_per_cm3": 7.93, "volume_Å3_per_atom": 18.49, "magnetic_order": "none", "dimensions_of_bonding": 3, "is_polar": false, "nearest_neighbours_Å": {"Nb–Nb": 2.64, "Ti–Nb": 2.67, "In–In": 2.89}, "neighbours": {"Ti": "10 Nb at 2.67 to 3.42 Å, 1 In at 2.97 Å and 2 Ti at 3.16 Å", "Nb1": "8 Nb at 2.64 to 3.42 Å, 4 Ti (2 at 2.81, 1 at 2.86 and 1 at 2.92 Å) and 1 In at 2.95 Å", "Nb2": "6 Nb at 2.64 to 2.92 Å, 4 In (2 at 2.99 and 2 at 3.29 Å) and 3 Ti (1 at 3.17 and 2 at 3.42 Å)", "Nb3": "3 Ti (1 at 2.67 and 2 at 2.94 Å), 7 Nb at 2.84 to 3.53 Å and 4 In (2 at 2.97 and 2 at 3.26 Å)", "In1": "2 In at 2.89 Å, 2 Ti at 2.97 Å and 8 Nb (4 at 2.99 and 4 at 3.26 Å)", "In2": "2 In at 2.89 Å and 10 Nb (2 at 2.95, 4 at 2.97 and 4 at 3.29 Å)"}, "lowest_mixture_of_other_formulas": [{"formula": "TiNbIn", "space_group": "P6_3/mmc", "share_of_atoms": 0.6, "formation_energy_eV_per_atom": -0.193, "structure_is_by_analogy": true}, {"formula": "Nb", "share_of_atoms": 0.4}], "energy_above_that_mixture_meV_per_atom": 85}, "notes_on_the_results": {"notes": ["No lower state came from starting with parallel or opposed spins."]}, "run_times": {"relaxation_and_ground_state": ["The learned potential PET-MAD, first guess at the structure, which DFT may not use (10 atoms): 13 s on 4 vCPUs (Intel Xeon).", "r²SCAN single point, 4 runs (10 atoms): from 21 s (200 k-points, light settings) to 35 s (48 k-points, spin-polarised) on 4 vCPUs (Intel Xeon), summing to 1.8 min.", "r²SCAN single point, 18 runs: from 12 s (10 atoms, 200 k-points, spin-polarised, light settings) to 74 s (20 atoms, 128 k-points, spin-polarised, light settings) on 16 vCPUs (Intel Xeon), summing to 7.9 min.", "r²SCAN relaxation (10 atoms, 200 k-points, 7 steps): 21 s on 16 vCPUs (Intel Xeon).", "r²SCAN single point with band energies (10 atoms, 240 k-points, bands at 372 k-points): 32 s on 16 vCPUs (Intel Xeon).", "Together these used 2.5 vCPU-hours."]}}